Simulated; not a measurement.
{"formula": "RbKZnH4", "space_group": "Cmcm", "property": "effective masses", "method": {"name": "r²SCAN without spin–orbit coupling or phonons, as the bare bands' conductivity masses, averaged over each edge's carriers at 300 K", "program": "The DFT code and BoltzTraP2 26.3.1", "known_error": "In our tests against HSE06 with spin–orbit coupling, r²SCAN's mean masses were 8% off for the electrons of 12 semiconductors and 13% off for the holes of nine, which were mostly too light."}, "notes": ["A carrier's mass is the harmonic mean over directions.", "The distance to the next band is the least at one k-point, among the states within 0.1 eV of the edge.", "Coordinates of k are in the reciprocal axes of the conventional cell.", "The remaining notes are on the crystal's structure and ground state.", "The gap in r²SCAN is typically 20 to 30% too narrow, by our tests."], "values": {"electron_mass_mₑ": 0.62, "electron_masses_by_direction_mₑ": {"along c": 0.46, "along b": 0.51, "along a": 1.5}, "electron_density_of_states_mass_mₑ": 0.72, "effective_density_of_conduction_states_at_300_K_per_cm3": 1.5e+19, "conduction_bottom_at": "zone-boundary point k = (0, 1, 0)", "distance_to_the_next_conduction_band_eV": 0.6, "hole_mass_mₑ": 1.1, "hole_masses_by_direction_mₑ": {"along c": 0.58, "along a": 1.4, "along b": 3.5}, "hole_density_of_states_mass_mₑ": 1.3, "effective_density_of_valence_states_at_300_K_per_cm3": 3.7e+19, "valence_top_at": "Γ", "distance_to_the_next_valence_band_eV": 0.53}, "structure": {"cell": {"a": 5.899, "b": 10.38, "c": 8.348}, "sites": [["Rb", "4c", 0, 0.3104, 0.25], ["K", "4a", 0, 0, 0], ["Zn", "4c", 0, 0.6524, 0.25], ["H", "8f", 0, 0.2542, 0.5918], ["H", "8g", 0.2279, 0.5601, 0.25]], "relaxed_in": "r²SCAN", "starting_structure": "a calculated one from the Alexandria database"}, "ground_state": {"method": "r²SCAN", "program": "dft", "energy_above_hull_meV_per_atom": 28, "magnetic_order": "none"}, "run_times": {"this_property": ["r²SCAN single point with band energies (14 atoms, 48 k-points, bands at 48 k-points): 13 s on 4 vCPUs (Intel Xeon).", "r²SCAN single point with band energies, 4 runs (14 atoms, 48 k-points): from 4 s (bands at 195 k-points) to 11 s (bands at 320 k-points) on 16 vCPUs, summing to 28 s.", "BoltzTraP2, band interpolation and Boltzmann transport (14 atoms, 2 bands, 434 irreducible k-points): 3 s on 4 vCPUs (AMD EPYC).", "Together these used 8.5 vCPU-minutes."]}}